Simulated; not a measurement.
{"formula": "Fe3Al2B2", "space_group": "P2/m", "property": "magnetic moments under pressure", "method": {"name": "r²SCAN, from cells of slightly less and more volume with the shape and atoms relaxed, at 0 K", "program": "dft", "known_error": "In our tests of r²SCAN on three strongly magnetic metals, the net moment's fall with pressure was within 12% of the measured one in two of them, but three times too small in YFe₂, and in 29 crystals whose d ln m/d ln V was 1 or more, another meta-GGA found no magnetic order in half, and typically differed by a factor of two in the rest."}, "notes": ["The remaining notes are on the crystal's structure and ground state.", "r²SCAN puts the magnetic metals Cr, Fe and Co too low in energy beside many of their compounds, so one that has been made can seem unstable, most of all where that element is among its competing phases.", "r²SCAN can give a metal moments that are too large, or that the real one lacks, and can choose the wrong order."], "structure": {"cell": {"a": 5.744, "b": 2.799, "c": 8.689, "beta": 98.51}, "sites": [["Fe", "2m", 0.0362, 0, 0.2216], ["Fe", "2m", 0.2305, 0, 0.548], ["Fe", "2m", 0.4458, 0, 0.8447], ["Al", "2n", 0.234, 0.5, 0.0114], ["Al", "2n", 0.3989, 0.5, 0.341], ["B", "2n", 0.0289, 0.5, 0.4011], ["B", "2n", 0.228, 0.5, 0.7413]], "relaxed_in": "r²SCAN", "starting_structure": "a calculated one from the Open Quantum Materials Database"}, "values": {"log_moment_slope_with_log_volume": 2.76, "hydrostatic_bulk_modulus_GPa": 175}, "ground_state": {"method": "r²SCAN", "program": "dft", "energy_above_hull_meV_per_atom": 3, "magnetic_order": "antiferromagnetic"}, "notes_on_the_results": {"notes": ["With 2% less and more volume (steps of 0.02 in ln V), and the shape and atoms relaxed, in the same magnetic order, the pressure changes by +3.70 and −3.32 GPa, which is a bulk modulus of 175 GPa. Each 1% of volume changes a by 0.36%, b by 0.35% and c by 0.30%, and the angles too.", "The integral of the spin density's size, which is 0.72 μB per atom, changes by −5.53% when squeezed and by +5.53% when stretched, so d ln m/d ln V is 2.76."]}, "run_times": {"this_property": ["r²SCAN relaxation in a fixed cell, 7 runs (28 atoms, 336 k-points, spin-polarised): from 97 s (3 steps) to 2.5 min (4 steps) on 16 vCPUs (AMD EPYC), summing to 14 min."]}}